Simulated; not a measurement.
{"property": "binding of a point defect to a dislocation", "host": "BAs", "host_structure": "zinc-blende", "dislocation": "90° Shockley partial", "burgers_vector": "1/6⟨112⟩, 1.95 Å long", "line": "⟨110⟩", "glide_plane": "{111}", "core": "B core", "form": "glide set, with the double-period reconstruction", "defect": "Sb in place of As", "series": ["Substitutes for As, and its vacancy, at the 90° Shockley partial (B core; double period) in BAs, by defect", "Sb in place of As at the dislocations of BAs, by dislocation"], "definition": "The defect's energy in the perfect crystal less that at its best place found at the core, each over the same cell without it, so that a positive value means attraction. The defect is defined by the atoms added and removed, and may take any shape. The main value has the Fermi level at the middle of each method's own gap, and on each side the charge that HSE06 makes stable there, among those found. The cores' own bands keep their filling.", "cell": "A periodic cell of 576 atoms, 13.5 Å long along the line, has two straight dislocations of opposite sign, joined by a ribbon of intrinsic stacking fault. Each lies 17 Å from the nearest other, and the cell was strained to cancel its mean stress, except along the line. The two cores are chemically unlike, and can carry opposite charges, which shifts each one's electrostatic potential. One dislocation takes the defect.", "method": "Plane-wave PAW DFT in our DFT code, at 0 K, with no vibrations or spin–orbit coupling. Every run has a cutoff of 330 eV (the middle of its fade, and below the program's default for many elements), with our DFT code's larger frozen core for As, and Gaussian smearing of 0.01 eV. r²SCAN relaxed the structures, at its own lattice. The values in HSE06 and a dielectric-dependent r²SCAN hybrid (10.7% exact exchange, which is 1/ε∞ in r²SCAN) are single points on those. Each supercell's energy follows our DFT code's search for lower electronic states, magnetic ones included. The reference is a perfect supercell of 576 atoms with the same length along the line. Forces are under 0.02 eV/Å, at the k-point (¼, ¼, ¼). Charged cells have Kumagai and Oba's correction, with r²SCAN's static permittivity (a mean of 9.4), and the two cells are aligned by the potential at the atoms farthest from the cores. A charge counts only where our own test finds its carriers bound to the defect, and not spread through the cell or along a core. A carrier that only a hybrid's own relaxation would trap is missed.", "search": "At the core the learned potential PET-MAD made 65 relaxations, from unlike sites and from random leaps. At each charge of the main search another learned potential relaxed 45 starts. DFT relaxed 20 structures: the lowest of those and some sites picked for their strain or bonding, and at other charges its own lowest and some with a bond opened. The perfect crystal was searched likewise, with 3 in DFT.", "known_errors": "This kind of calculation missed its small check against measurements. In Si, r²SCAN binds neutral O 44% and neutral B 90% more strongly than measured, and neutral Au 53% more weakly, though measurements average over sites. A weaker check of sites, mostly against images of nitride alloys, passed with 9 of 10: in eight cases in GaN, AlN and diamond (four from one experiment) r²SCAN puts the solute on the observed side of the core, as its size alone would, and in GaN it picks the dislocation that gathers more Al, but not the one that gathers more Mg. Binding energies in other hosts, and the charge levels, are unchecked. In 15 repeats, a cell with 1.8 times the atoms changed r²SCAN's binding by 0.025 eV (3%) on average, and by up to 0.08 eV (20%) for a charged dopant in GaAs. In 5, a longer line changed it by 0.016 eV (1%) on average. In 29 random cases, two searches from different seeds, one twice as wide and neither with exchanges of atoms, gave main values within 0.05 eV in 25. For a vacancy and an interstitial in SiC they differed by 0.6 and 0.7 eV (19 and 66%). In 6 cases the energy at some charge differed by over 0.1 eV, so the other charges and the levels are less sure. On 67 bindings in 14 semiconductors, r²SCAN in VASP differed by 0.024 eV (2%) on average, and at most by 0.18 eV (43%), for Cu in InP. That leaves out five in which VASP ended in another spin state, and those in which it gave no value. In 58 tests of r²SCAN, PBEsol and RPBE on small cells, these settings gave forces within 0.5% of those at 600 eV with the default cores.", "doubts": ["Some of these results are doubtful; see the notes after them."], "charge": {"at_the_core": 0, "in_the_perfect_crystal": 0}, "binding_energy_eV": {"r²SCAN": 0.63, "HSE06": 0.63, "dielectric-dependent r²SCAN hybrid": 0.64}, "by_charge": {"+2": {"r²SCAN at the core": "4 B at 2.16–2.53 Å, 0.0 μB, but not stable while the clean core is neutral, so the core itself may hold these carriers", "r²SCAN in the perfect crystal": "leaves holes in a band"}, "+1": {"r²SCAN at the core": "4 B at 2.18–2.31 Å, 1.0 μB, but not stable while the clean core is neutral, so the core itself may hold these carriers", "r²SCAN in the perfect crystal": "not calculated"}, "0": {"r²SCAN at the core": "4 B at 2.22–2.31 Å, 0.0 μB", "r²SCAN in the perfect crystal": "4 B at 2.20 Å, 0.0 μB", "binding_eV": {"r²SCAN": 0.63, "HSE06": 0.63}}, "−2": {"r²SCAN at the core": "changes the other dislocation's bonds, probably by passing carriers to it", "r²SCAN in the perfect crystal": "leaves electrons in a band"}}, "charge_levels": {"about": "Transitions between the charges that count, in eV above the perfect crystal's valence edge, so with no shallow, hydrogen-like ones. HSE06 has only the charges that r²SCAN makes stable, or nearly so, in or near its gap, at the core or in the crystal. The core's are given only within the window in which the clean core stays neutral, as judged by the clean array's bands and by opening a bond to trap two carriers.", "r²SCAN": {"crystal's_gap": 1.4, "in_the_perfect_crystal": "none found", "window": [0.11, 0.54], "at_the_core": "none found", "binding_eV_with_the_Fermi_level_at_the_window's_ends": [0.63, 0.63]}, "HSE06": {"crystal's_gap": 1.84, "in_the_perfect_crystal": "none found", "window": [0.13, 0.98], "at_the_core": "none found", "binding_eV_with_the_Fermi_level_at_the_window's_ends": [0.63, 0.63]}}, "by_place": {"about": "r²SCAN's binding at each unlike place that it relaxed, with the charge 0 there and in the perfect crystal.", "columns": ["x from the core's middle (Å)", "y", "the clean site's volume (% over the crystal's)", "nearest atoms", "binding (eV)"], "rows": [[-1.9, -3.3, 8.6, "4 B at 2.22–2.31 Å", 0.63], [1.1, -3.4, 6.4, "4 B at 2.19–2.30 Å", 0.5], [3.2, -0.6, 7.8, "4 B at 2.17–2.31 Å", 0.45], [0.6, -0.6, 5.2, "4 B at 2.17–2.30 Å", 0.26], [9.7, 7.6, 0.3, "4 B at 2.20–2.21 Å", 0.02, "between the dislocations"], [2.0, 4.9, -4.8, "4 B at 2.13–2.18 Å", -0.38]]}, "structures_in_r²SCAN": {"about": "Of the main states. Atoms are given in Å from the guest, with z along the line, and at the core y normal to {111}. The crystal's nearest neighbours are 2.07 Å apart. A Löwdin charge depends on its basis, and suits only a comparison of the two places.", "clean_core": {"period_ang": 6.77, "in_6.77_ang_of_line": {"rings_of_3_4_5_or_7_atoms": {"5": 4, "7": 8}, "atoms_without_their_four_usual_neighbours": {"B bonded to 3 As and 1 B": 4}}, "shortest_and_longest_bonds_ang": {"B–As": [2.0, 2.22], "B–B": [1.79, 1.79]}, "least_and_greatest_bond_angle_deg": [91, 134]}, "at_the_core": {"ang_from_the_core's_middle": 3.9, "side": "away from the extra half-plane (stretched)", "clean_site's_Voronoi_volume_percent_over_the_crystal's": 8.6, "clean_site's_neighbours": {"B": 4}, "nearest_atoms": "4 B at 2.22–2.31 Å", "ang_off_its_site": 0.04, "host_atoms_that_moved_over_0.3_bonds": 0, "Lowdin_charge_e": 0.85, "moment_added_to_the_cell_muB": 0.0, "atoms": ["Sb 0.00 0.00 0.00", "B -1.19 0.62 -1.77", "B -1.23 0.62 1.78", "B -0.01 -2.27 0.00", "B 2.21 0.69 -0.11", "As -1.32 2.70 -1.55", "As -0.14 -0.12 3.40", "As -0.14 -0.12 -3.42", "As 3.01 -0.05 1.65", "As 0.97 -2.92 -1.71", "As 0.97 -2.93 1.70", "As 3.02 -0.05 -1.82", "B -0.41 3.50 0.29", "As -3.11 -0.15 -1.70", "As -2.00 -2.94 0.00", "As -3.13 -0.17 1.70", "As -1.54 2.69 1.79"]}, "in_the_perfect_crystal": {"nearest_atoms": "4 B at 2.20 Å", "ang_off_its_site": 0.0, "host_atoms_that_moved_over_0.3_bonds": 0, "Lowdin_charge_e": 0.91, "moment_added_to_the_cell_muB": 0.0, "relaxation_volume_from_the_cell's_pressure_ang3": 8.2, "atoms": ["Sb 0.00 0.00 0.00", "B -1.04 0.73 -1.79", "B -1.04 0.73 1.79", "B 2.08 0.73 0.00", "B 0.00 -2.20 0.00", "As -0.01 0.00 -3.41", "As -0.01 0.00 3.41", "As 2.96 0.00 -1.70", "As 2.96 0.00 1.70", "As -0.99 2.79 1.71", "As 0.98 -2.80 1.70", "As 1.98 2.79 0.00", "As -0.99 2.79 -1.71", "As 0.98 -2.80 -1.70", "As -2.96 0.00 -1.71", "As -1.97 -2.79 0.00", "As -2.96 0.00 1.71"]}}, "notes_on_the_results": {"doubts": ["In r²SCAN the clean cell would itself take up charge at that Fermi level, so the neutral line isn't the true reference there."]}, "run_times": ["r²SCAN relaxation of the host alone in the dipole's cell, with a search for lower electronic states, in our DFT code (576 atoms): 20 s on one H100.", "a search of a defect's sites and shapes, with the learned potential PET-MAD, 2 runs (576 atoms): 236 to 294 s each on 16 vCPUs (AMD EPYC 9755).", "r²SCAN relaxation of the defect in the dipole's cell, with a search for lower electronic states, in our DFT code, 20 runs (576 atoms): 21 to 64 s each on one H100.", "relaxations with a learned potential, and not DFT, 7 runs (576 atoms): 4 to 7 s each on one shared H100.", "r²SCAN relaxation of the host after the guest has left, in the dipole's cell, with a search for lower electronic states, in our DFT code (576 atoms): 28 s on one H100.", "HSE06 single point of the defect in the dipole's cell, with a search for lower electronic states, in our DFT code, 2 runs (576 atoms): 35 to 43 s each on one H100.", "HSE06 single point of the host alone in the dipole's cell, with a search for lower electronic states, in our DFT code (576 atoms): 34 s on one H100.", "r²SCAN relaxation of carriers that the clean core traps, in the dipole's cell, with a search for lower electronic states, in our DFT code, 2 runs (576 atoms): 23 to 40 s each on one H100.", "dielectric-dependent r²SCAN hybrid single point of the defect in the dipole's cell, with a search for lower electronic states, in our DFT code (576 atoms): 44 s on one H100.", "dielectric-dependent r²SCAN hybrid single point of the host alone in the dipole's cell, with a search for lower electronic states, in our DFT code (576 atoms): 42 s on one H100.", "r²SCAN relaxation of the host alone in the perfect supercell, with a search for lower electronic states, in our DFT code (576 atoms): 20 s on one H100.", "r²SCAN relaxation of the defect in the perfect supercell, with a search for lower electronic states, in our DFT code, 3 runs (576 atoms): 23 to 25 s each on one H100.", "HSE06 single point of the defect in the perfect supercell, with a search for lower electronic states, in our DFT code (576 atoms): 37 s on one H100.", "HSE06 single point of the host alone in the perfect supercell, with a search for lower electronic states, in our DFT code (576 atoms): 38 s on one H100.", "dielectric-dependent r²SCAN hybrid single point of the defect in the perfect supercell, with a search for lower electronic states, in our DFT code (576 atoms): 46 s on one H100.", "dielectric-dependent r²SCAN hybrid single point of the host alone in the perfect supercell, with a search for lower electronic states, in our DFT code (576 atoms): 47 s on one H100."]}